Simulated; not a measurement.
{"formula": "Ca2SnO4", "space_group": "Pbam", "property": "surface energy and band edges", "of": {"face": "(1 1 0)", "termination": "Ca, with O at 0.30 Å beneath it as cut"}, "method": {"name": "r²SCAN on a slab, with HSE06 for the band edges that are marked so", "program": "dft", "known_error": "In our tests on ten faces, ionisation energies were on average 0.4 eV off in HSE06 and 0.8 in r²SCAN, and up to 1.1 and 1.7 too low (MgO), and seven faces' affinities 0.3 and 0.4 eV off on average, and up to 0.9 and 1.2; the surface energy is untested."}, "notes": ["The band edges are the crystal's own, and leave out the face's states in the gap.", "The cut breaks 21.7 Ca–O (2.35 to 2.52 Å) bonds per nm², for the two new faces together.", "The slab is bare and stoichiometric. A learned potential (PET-OMat) chose its cut and starting positions, from which r²SCAN relaxed it, with its middle held. A reconstruction may have been missed.", "The values leave out spin–orbit coupling.", "The remaining notes are on the crystal's structure and ground state.", "The gap in r²SCAN is typically 20 to 30% too narrow, by our tests."], "structure": {"cell": {"a": 5.745, "b": 9.714, "c": 3.266}, "sites": [["Ca", "4g", 0.0703, 0.3183, 0], ["Sn", "2b", 0, 0, 0.5], ["O", "4g", 0.2274, 0.0484, 0], ["O", "4h", 0.1356, 0.8072, 0.5]], "relaxed_in": "r²SCAN", "starting_structure": "a measured one from the Crystallography Open Database", "slab": {"atoms": 70, "thickness_A": 24.7, "surface_cell": {"a": 3.27, "b": 11.29, "gamma": 90.0}}}, "values": {"surface_energy_J_per_m2": 1.46, "ionisation_energy_eV": 4.74, "electron_affinity_eV": 1.21, "ionisation_energy_hse06_eV": 5.37, "electron_affinity_hse06_eV": 0.87, "gap_at_face_eV": 2.32, "filled_surface_states_above_valence_top_eV": 0.63, "empty_surface_states_below_conduction_bottom_eV": 0.57, "tensile_surface_stress_averaged_over_directions_N_per_m": -0.1, "outer_atoms_move_out_from_slab_middle_A": {"Ca": -0.27}}, "ground_state": {"method": "r²SCAN", "program": "dft", "energy_above_hull_meV_per_atom": 0, "magnetic_order": "none"}, "run_times": {"this_property": ["The learned potential PET-OMat, first guess at the structure, which DFT may not use (14 atoms): 11 s on 4 vCPUs (AMD EPYC).", "The learned potential PET-OMat, screening and relaxations of candidate slabs, 3 runs (at most 128 atoms): from 51 s (1 face) to 7.0 min (13 faces) on 16 vCPUs (AMD EPYC), summing to 9.2 min.", "r²SCAN relaxation in a fixed cell, 6 runs (cell with vacuum): from 48 s (42 atoms, 10 k-points, 5 steps) to 2.9 min (70 atoms, 10 k-points, 4 steps) on 16 vCPUs, summing to 9.2 min.", "r²SCAN single point, 6 runs (cell with vacuum): from 13 s (42 atoms, 14 k-points) to 75 s (70 atoms, 14 k-points) on 16 vCPUs, summing to 3.6 min.", "r²SCAN single point, 6 runs: from 4 s (14 atoms, 84 k-points) to 26 s (28 atoms, 28 k-points, cell with vacuum) on 4 vCPUs (AMD EPYC), summing to 78 s.", "r²SCAN single point with band energies, 3 runs (cell with vacuum): from 1.7 min (42 atoms, 28 k-points, bands at 37 k-points) to 4.9 min (84 atoms, 8 k-points, bands at 17 k-points) on 16 vCPUs, summing to 9.4 min.", "r²SCAN single point with band energies, 2 runs (14 atoms, bands at 1 k-point): 3 s (30 k-points) and 3 s (48 k-points) on 4 vCPUs (AMD EPYC).", "HSE06 single point with band energies (14 atoms, 30 k-points, bands at 2 k-points): 22 s on 16 vCPUs (AMD EPYC).", "HSE06 single point, 3 runs (cell with vacuum): from 2.5 min (28 atoms, 12 k-points) to 33 min (56 atoms, 4 k-points) on 16 vCPUs (Intel Xeon), summing to 62 min.", "Together these used 25 vCPU-hours.", "These runs were for 3 cuts of its faces together."]}}